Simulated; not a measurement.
{"formula": "KCuO2", "space_group": "Cmcm", "property": "surface energy and band edges", "of": {"face": "(1 0 0)", "termination": "KCuO2, with KCuO2 at 2.21 Å beneath it as cut"}, "method": {"name": "r²SCAN on a slab, with HSE06 for the band edges that are marked so", "program": "dft", "known_error": "In our tests on ten faces, ionisation energies were on average 0.4 eV off in HSE06 and 0.8 in r²SCAN, and up to 1.1 and 1.7 too low (MgO), and seven faces' affinities 0.3 and 0.4 eV off on average, and up to 0.9 and 1.2; the surface energy is untested."}, "notes": ["The band edges are the crystal's own, and leave out the face's states in the gap.", "The cut breaks 12.8 K–O (2.79 Å) bonds per nm², for the two new faces together.", "The slab is bare and stoichiometric. A learned potential (PET-OMat) chose its cut and starting positions, from which r²SCAN relaxed it, with its middle held. A reconstruction may have been missed.", "The remaining notes are on the crystal's structure and ground state.", "In our tests on oxides and fluorides of Cu or Ag that is beyond divalent, the gap in r²SCAN was typically 45 to 65% narrower than HSE06's, which may itself be too wide."], "caution": "The crystal's structure or ground state is in some doubt; see the notes after the results.", "values": {"surface_energy_J_per_m2": 0.29, "ionisation_energy_eV": 4.46, "electron_affinity_eV": 3.2, "ionisation_energy_hse06_eV": 5.58, "electron_affinity_hse06_eV": 2.6, "gap_at_face_eV": 0.69, "filled_surface_states_above_valence_top_eV": 0.58, "tensile_surface_stress_averaged_over_directions_N_per_m": -0.2, "outer_atoms_move_out_from_slab_middle_A": {"K": -0.02, "Cu": -0.15, "O": -0.18}}, "structure": {"cell": {"a": 4.419, "b": 11.592, "c": 5.393}, "sites": [["K", "4c", 0, 0.1981, 0.25], ["Cu", "4c", 0, 0.4977, 0.25], ["O", "8f", 0, 0.3949, -0.0044]], "relaxed_in": "r²SCAN", "starting_structure": "a measured one from the Crystallography Open Database", "slab": {"atoms": 64, "thickness_A": 17.7, "surface_cell": {"a": 5.39, "b": 11.59, "gamma": 90.0}}}, "ground_state": {"method": "r²SCAN", "program": "dft", "energy_above_hull_meV_per_atom": 0, "magnetic_order": "none"}, "notes_on_the_results": {"notes": ["The remaining notes are on the crystal's structure and ground state.", "Learned potentials relaxed some other structures of this formula and put them higher, and DFT didn't calculate them, so one may still be lower."]}, "run_times": {"this_property": ["The learned potential PET-OMat, first guess at the structure, which DFT may not use (8 atoms): 8 s on 4 vCPUs (AMD EPYC).", "The learned potential PET-OMat, screening and relaxations of candidate slabs, 3 runs (at most 128 atoms): from 49 s (1 face) to 3.8 min (13 faces) on 16 vCPUs (AMD EPYC), summing to 5.6 min.", "r²SCAN relaxation in a fixed cell, 3 runs (cell with vacuum): from 24 s (24 atoms, 9 k-points, 4 steps) to 98 s (40 atoms, 6 k-points, 5 steps) on 4 vCPUs, summing to 2.5 min.", "r²SCAN single point, 6 runs: from 9 s (8 atoms, 100 k-points) to 58 s (40 atoms, 18 k-points, cell with vacuum) on 4 vCPUs, summing to 2.6 min.", "r²SCAN relaxation in a fixed cell (40 atoms, 9 k-points, cell with vacuum, 4 steps): 34 s on 4 vCPUs (AMD EPYC 9R45).", "r²SCAN relaxation in a fixed cell, 2 runs (cell with vacuum): 18 s (32 atoms, 12 k-points, 2 steps) and 88 s (64 atoms, 10 k-points, 4 steps) on 16 vCPUs (Intel Xeon).", "r²SCAN single point, 5 runs (cell with vacuum): from 21 s (24 atoms, 9 k-points) to 1.7 min (40 atoms, 16 k-points) on 4 vCPUs (Intel Xeon), summing to 4.4 min.", "r²SCAN single point (64 atoms, 18 k-points, cell with vacuum): 39 s on 16 vCPUs (Intel Xeon).", "r²SCAN single point with band energies, 3 runs (cell with vacuum): from 22 s (32 atoms, 20 k-points, bands at 33 k-points) to 76 s (64 atoms, 18 k-points, bands at 18 k-points) on 16 vCPUs, summing to 2.0 min.", "r²SCAN single point with band energies, 2 runs (8 atoms, bands at 1 k-point): 5 s (135 k-points) and 6 s (48 k-points) on 4 vCPUs.", "HSE06 single point with band energies (8 atoms, 135 k-points, bands at 5 k-points): 10 s on 16 vCPUs (AMD EPYC).", "HSE06 single point, 3 runs (cell with vacuum): from 17 s (24 atoms, 9 k-points) to 1.9 min (40 atoms, 6 k-points) on 16 vCPUs, summing to 2.5 min.", "Together these used 4.1 vCPU-hours.", "These runs were for 3 cuts of its faces together."]}}